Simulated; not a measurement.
{"formula": "Y8As3PS4", "space_group": "R-3m", "property": "optical response and colour of a metal", "method": {"name": "r²SCAN", "program": "dft", "known_error": "In our tests on 21 metals, its reflectance near 633 nm missed the measured one by 4 percentage points in the median, but by 19 to 28 in copper, TiN and AuAl₂, and in an earlier test by 38 in VN."}, "notes": ["The spectrum is that of independent particles, without local fields or spin–orbit coupling. The free electrons' damping isn't calculated, but taken as 0.1 eV. The transitions between bands are smeared by 0.1 eV, and their lifetimes, which would smooth peaks and dips, are left out.", "A reflectance is a flat surface's at normal incidence, and the colour is that of its mirror reflection in daylight. They and ε are means over polarisations. The film is free-standing and has that mean ε, and the sunlight is AM1.5G. The sphere is far smaller than the wavelength, and a value for a range is a mean over photon energy. The dip is the lowest clear local minimum from 390 to 750 nm, and its place is only rough.", "The lowest plasmon is taken as the first energy at which ε₁ rises through zero with an ε₂ under 2, or under 5 if that zero is sharp. The strongest peak of energy loss can lie far higher."], "structure": {"cell": {"a": 8.028, "c": 19.552}, "sites": [["Y", "6c", 0, 0, 0.2503], ["Y", "18h", 0.1639, 0.8361, 0.5824], ["As", "9d", 0.5, 0, 0.5], ["P", "3b", 0, 0, 0.5], ["S", "3a", 0, 0, 0], ["S", "9e", 0.5, 0, 0]], "relaxed_in": "r²SCAN", "starting_structure": "a calculated one from the Alexandria database"}, "values": {"unscreened_plasma_energy_of_free_electrons_eV": 4.63, "least_unscreened_plasma_energy_over_polarisations_eV": 4.56, "polarisation_of_plasmon_and_onset": "none, as they are those of the mean ε", "lowest_plasmon_eV": 1.77, "interband_onset_eV": null, "width_of_clear_window_above_plasmon_eV": 0.28, "reflectance_percent": {"450 nm": 24, "550 nm": 17, "633 nm": 6, "650 nm": 4}, "permittivity_at_633_nm": {"ε1": 2.4, "ε2": 0.82}, "dip_in_reflectance": {"wavelength_nm": 660, "reflectance_percent": 3}, "interband_ε2": {"0.5 eV": 5.6, "0.75 eV": 2.6, "1 eV": 1.3, "1.25 eV": 0.7, "1.5 eV": 0.47, "2 eV": 0.69, "3 eV": 5.6, "5 eV": 7.3}, "colour_CIELAB": {"L*": 46, "a*": -8, "b*": -17, "C*": 19}, "sunlight_absorbed_by_an_opaque_piece_percent": 48, "daylight_through_a_10_nm_film_percent": 77, "width_of_hyperbolic_range_eV": 0.0, "absorption_of_a_small_sphere_in_water_um2_per_um3": {"400 to 700 nm": 8.7, "700 to 1350 nm": 31}, "mean_interband_ε2_from_800_to_2500_nm": 1.8}, "ground_state": {"method": "r²SCAN", "program": "dft", "energy_above_hull_meV_per_atom": 7, "magnetic_order": "none"}, "notes_on_the_results": {"notes": ["The free electrons' plasma energy is 4.63 eV (4.6 across c and 4.8 along c). With the transitions between bands, the lowest plasmon lies at 1.77 eV, where the mean ε₁ rises through zero and ε₂, with the free electrons' part, is 0.79. By axis, the lowest plasmons are: 1.76 eV across c and 1.80 eV along c.", "Up to 8 eV, the mean ε₂ of the transitions between bands has a local peak of 7.7 at 6.5 eV. It is already over 1 at 0.3 eV, the lowest energy that is looked at, so no onset is given. But it falls under 1 higher up. Counting only energies below 5 eV, it stays there longest from 1.10 eV, and that stretch ends at 2.05 eV. It stays under 1 from the plasmon up to 2.05 eV, which is a clear window of 0.28 eV.", "At 633 nm, depending on the polarisation, it reflects 7% across c and 3% along c, a contrast of 4 points.", "Between 0.5 and 5 eV, a small sphere of it in water absorbs with its most prominent peak at 1.54 eV, where its cross-section for each volume is 155 μm² per μm³ and ε is −3.6 + 0.95i for the polarisation that absorbs most. The sphere's plasmon needs ε₁ near −3.5 and a small ε₂.", "From 6.74 eV to 7.50 eV, ε₁ is negative for one polarisation and positive for another. But to count as hyperbolic it has to be larger in size than ε₂ in both, and no such range is 0.05 eV wide. Within that stretch it comes nearest at 7.30 eV, where ε is −1.0 + 7.1i across c and 1.1 + 7.5i along c."]}, "run_times": {"this_property": ["r²SCAN single point with independent-particle optics (16 atoms, 6×6×6 k-mesh, 224 bands, k·p interpolation between the k-points): 4.1 min on 4 vCPUs (Intel Xeon)."]}}